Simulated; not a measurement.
{"formula": "Cu2HgSnSeS3", "space_group": "Cm", "property": "point defect", "of": {"defect": "Sb on Sn's site"}, "method": {"name": "HSE06 supercell at one k-point, with the atoms held where r²SCAN left them after a search in PBEsol, and corrected for its size", "program": "VASP 6.6.1, with our DFT code for the band gap and the permittivities, and pydefect 0.10.1 for the correction", "known_error": "Twenty donors' levels were 0.13 eV from measured ones on average, but the eight deeper than 0.1 eV were 0.3 off and the worst 1.2; those tests had no host whose gap r²SCAN closes."}, "notes": ["Charges from +1 to −1 were calculated, in a supercell of 48 atoms whose images lie 10.5 Å apart. There, at one mean-value k-point, away from Γ, VASP relaxed eleven defect structures with PBEsol, and then, with r²SCAN, the best at each charge that the defect held. A relaxation stops, often at its first step in the second functional, once it is predicted to gain under 4 meV more in the first or 8 meV in the second, and that gain is counted. One that runs out of steps may have up to 50 meV left. The size correction (after Kumagai and Oba) uses a static permittivity of 14.2 to 17.0 by axis, from our DFT code's perturbation theory with r²SCAN. That functional gives this crystal next to no gap, so the permittivity is a rough one, from a coarse k-mesh that avoids the points of high symmetry.", "Only the nearest neighbours are listed, so longer bonds may be left out.", "The remaining notes are on the crystal's structure and ground state.", "r²SCAN puts Cu's and Ag's filled d levels too high, so such a compound's gap is typically 0.6 to 1.1 eV too narrow, and can close."], "caution": "Some of these results are doubtful; see the notes after them.", "values": {"host_band_gap_eV": 0.62, "stable_charges": [1, 0], "further_charges_may_be_stable": true, "transition_levels": [{"charges": "+1/0", "above_valence_band_eV": null, "below_conduction_band_eV": null}]}, "structure": {"cell": {"a": 7.993, "b": 7.996, "c": 6.811, "beta": 125.59}, "sites": [["Cu", "4b", 0, 0.2354, 0], ["Hg", "2a", 0.4927, 0, 0.4815], ["Sn", "2a", 0.9855, 0, 0.4834], ["Se", "2a", 0.3779, 0, 0.7762], ["S", "2a", 0.8892, 0, 0.7654], ["S", "4b", 0.351, 0.2607, 0.2053]], "relaxed_in": "r²SCAN", "starting_structure": "a calculated one from the Open Quantum Materials Database"}, "ground_state": {"method": "r²SCAN", "program": "our DFT code", "energy_above_hull_meV_per_atom": 26, "magnetic_order": "none"}, "notes_on_the_results": {"notes": ["VASP then ran HSE06 on three of the defect's structures and on the perfect cell, with the atoms held. Those are the states that were stable in r²SCAN or might become so, and the hybrid hasn't tested any other charge. The valence-band top is the perfect cell's highest level, moved by r²SCAN's step from its k-point to the true top, and the gap of 0.6 eV is HSE06's by our DFT code. Spin–orbit coupling is left out, and may narrow that gap by up to a few tenths of an eV.", "As the Fermi level rises through the gap, the defect's charge goes from +1 to 0. (+1/0) isn't settled: at a charge of 0, not every starting structure settled in the search for a distortion that traps its electron. It isn't known whether the defect can turn negative.", "Counting from the valence-band top, the study from r²SCAN's energies, in the same gap, has (+1/0) not settled.", "At a charge of +1, it has 3 S at 2.47 Å and 1 Se at 2.58 Å, where Sn had 3 S at 2.45 Å and 1 Se at 2.56 Å.", "These further numbers aren't settled. By HSE06's own states, at +1, 0 and −1, (+1/0) lies 0.04 eV inside the conduction band.", "In r²SCAN the crystal's bands meet or nearly do, so its step to the valence-band top is rough."]}, "run_times": {"this_property": ["Our DFT code, r²SCAN single point (8 atoms, 60 k-points): 6 s on 4 vCPUs (AMD EPYC).", "Our DFT code, HSE06 single point with band energies, 2 runs (8 atoms, 80 k-points): 1.7 min (bands at 5 k-points) and 2.6 min (bands at 2 k-points) on 16 vCPUs (Intel Xeon).", "Our DFT code, HSE06 single point (8 atoms, 80 k-points): 80 s on 16 vCPUs (Intel Xeon).", "Our DFT code, r²SCAN single point with band energies (8 atoms, 5×5×5 k-mesh, bands at 4 k-points): 12 s on 4 vCPUs (AMD EPYC).", "Our DFT code, r²SCAN DFPT permittivity and Born charges with their ground state (8 atoms, 48 k-points): 3.1 min on 16 vCPUs (Intel Xeon).", "Our DFT code, r²SCAN DFPT Γ-point phonons with their ground state (8 atoms, 48 k-points): 11 min on 16 vCPUs (Intel Xeon).", "pydefect, finite-size charge corrections, 12 runs: 2 to 4 s each on 4 vCPUs, summing to 27 s.", "Its runs, timed or not, include those on the perfect crystal, and the semilocal search for the defect's structures."]}}